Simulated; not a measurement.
{"formula": "La2RuPt3Al4", "space_group": "P-4m2", "property": "orbital make-up of the electronic states", "method": {"name": "r²SCAN, with Löwdin's projections of the states", "program": "our DFT code", "known_error": "In our tests on 61 crystals, our DFT code and VASP agreed within 0.05 eV on a centre and 1 point on a share nine times in ten, but another choice of orbitals often changes a share by 10 to 60% of itself, and typically moves a centre by 0.1 eV, or by 0.3 for an early metal's d and 0.7 for a metal's p."}, "notes": ["Our DFT code projects the states on free atoms' orbitals, made orthogonal by Löwdin's method, and our own script averages over energy, so counts and shares are approximate.", "A shell's centre is the mean energy of the middle 80% of its filled states, over all its element's atoms, and its marks are the means around their 10% and 90% points. Its count includes its share of the bonds, so a formally empty shell has one too.", "Energies are from the Fermi level, and states are counted down to −12 eV, or −17 for La 5d and Al 3p. A shell may have gaps between its marks, so its centre is a mean and needn't be a level. Weight in a distant band can pull a mark far out, and the centre too.", "Densities of states are of both spins, and are converged to about 5%, except beside narrow peaks and in dips. Those at the Fermi level are averaged over about 0.1 eV, so beside a steep edge they take in its tail.", "The rest of the states lies in shells that aren't named, such as most elements' outer s, or in no orbital, as between the atoms. Most metals' empty p shells aren't projected on, so their neighbours' counts and shares take in part of that weight.", "The d shell of La is wide enough to take in part of the neighbours' states, so its weight in the filled states and at the Fermi level can be too high.", "The f shell of La is empty in the free atom, so its count is mixed in from other states, and its weight in the filled states and at the Fermi level depends much on the projection.", "These states are calculated without spin–orbit coupling, which would split Pt 5d."], "values": {"filled_shells": {"La 5d": {"electrons_per_atom": 2.0, "centre_eV": -2.73, "lower_mark_eV": -6.3, "upper_mark_eV": -0.3}, "La 4f": {"electrons_per_atom": 0.2, "centre_eV": -2.06, "lower_mark_eV": -4.8, "upper_mark_eV": -0.2}, "Ru 4d": {"electrons_per_atom": 7.6, "centre_eV": -1.99, "lower_mark_eV": -4.2, "upper_mark_eV": -0.9}, "Pt 5d": {"electrons_per_atom": 9.0, "centre_eV": -3.89, "lower_mark_eV": -5.2, "upper_mark_eV": -2.5}, "Al 3p": {"electrons_per_atom": 2.1, "centre_eV": -3.19, "lower_mark_eV": -6.6, "upper_mark_eV": -0.4}}, "states_at_the_fermi_level_per_eV_per_atom": 0.58, "mean_states_per_eV_per_atom_in_ranges_from_the_fermi_level": {"−1.5 to 0 eV": 0.53, "−0.3 to 0 eV": 0.54, "0 to 0.3 eV": 0.53, "0 to 1.5 eV": 0.52}, "shares_at_the_fermi_level_percent": {"Al 3p": 38, "La 5d": 30, "Pt 5d": 11, "Ru 4d": 7, "La 4f": 3, "the rest": 11}, "states_at_the_fermi_level_per_eV_per_atom_of_its_element": {"La 5d": 0.87, "La 4f": 0.089, "Ru 4d": 0.41, "Pt 5d": 0.21, "Al 3p": 0.54}}, "structure": {"cell": {"a": 4.354, "c": 10.167}, "sites": [["La", "2g", 0, 0.5, 0.2397], ["Ru", "1a", 0, 0, 0], ["Pt", "1b", 0.5, 0.5, 0], ["Pt", "2g", 0, 0.5, 0.6311], ["Al", "1c", 0.5, 0.5, 0.5], ["Al", "1d", 0, 0, 0.5], ["Al", "2g", 0, 0.5, 0.8806]], "relaxed_in": "r²SCAN", "starting_structure": "a calculated one from the Alexandria database"}, "ground_state": {"method": "r²SCAN", "program": "our DFT code", "energy_above_hull_meV_per_atom": 28, "magnetic_order": "none"}, "notes_on_the_results": {"notes": ["Within 1.5 eV of the Fermi level the density of states, per eV and atom and averaged over about 0.1 eV, is highest (0.72) at the lower end of that range. Within 1.5 eV of the Fermi level it is lowest (0.40) at the upper end of that range."]}, "run_times": {"this_property": ["Our DFT code, r²SCAN single point with density of states (10 atoms, 256 k-points, 1,575-point k-mesh for the density of states): 21 s on 16 vCPUs (AMD EPYC)."]}}